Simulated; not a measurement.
{"formula": "LaCu2AsN", "space_group": "Cmcm", "property": "orbital make-up of the electronic states", "method": {"name": "r²SCAN, with Löwdin's projections of the states", "program": "our DFT code", "known_error": "In our tests on 61 crystals, our DFT code and VASP agreed within 0.05 eV on a centre and 1 point on a share nine times in ten, but another choice of orbitals often changes a share by 10 to 60% of itself, and typically moves a centre by 0.1 eV, or by 0.3 for an early metal's d and 0.7 for a metal's p."}, "notes": ["Our DFT code projects the states on free atoms' orbitals, made orthogonal by Löwdin's method, and our own script averages over energy, so counts and shares are approximate.", "A shell's centre is the mean energy of the middle 80% of its filled states, over all its element's atoms, and its marks are the means around their 10% and 90% points. Its count includes its share of the bonds, so a formally empty shell has one too.", "What a shell has below the lowest energy that is counted, as in the 2s bands of N, O and F, is left out, so its count can be short.", "Energies are from the Fermi level, and states are counted down to −12 eV, or −17 for As 4s. A shell may have gaps between its marks, so its centre is a mean and needn't be a level. Weight in a distant band can pull a mark far out, and the centre too.", "Densities of states are of both spins, and are converged to about 5%, except beside narrow peaks and in dips. Those at the Fermi level are averaged over about 0.1 eV, so beside a steep edge they take in its tail.", "The rest of the states lies in shells that aren't named, such as most elements' outer s, or in no orbital, as between the atoms. Most metals' empty p shells aren't projected on, so their neighbours' counts and shares take in part of that weight.", "The d shell of La is wide enough to take in part of the neighbours' states, so its weight in the filled states and at the Fermi level can be too high.", "The f shell of La is empty in the free atom, so its count is mixed in from other states, and its weight in the filled states and at the Fermi level depends much on the projection."], "structure": {"cell": {"a": 3.765, "b": 11.807, "c": 7.029}, "sites": [["La", "4c", 0, 0.4598, 0.25], ["Cu", "8f", 0, 0.164, 0.0603], ["As", "4c", 0, 0.7343, 0.25], ["N", "4a", 0, 0, 0]], "relaxed_in": "r²SCAN", "starting_structure": "a calculated one from the Alexandria database"}, "values": {"filled_shells": {"La 5d": {"electrons_per_atom": 1.7, "centre_eV": -2.77, "lower_mark_eV": -6.2, "upper_mark_eV": -0.8}, "La 4f": {"electrons_per_atom": 0.2, "centre_eV": -1.58, "lower_mark_eV": -4.5, "upper_mark_eV": -0.3}, "Cu 3d": {"electrons_per_atom": 9.6, "centre_eV": -3.1, "lower_mark_eV": -4.5, "upper_mark_eV": -1.5}, "As 4s": {"electrons_per_atom": 1.6, "centre_eV": -11.59, "lower_mark_eV": -12.3, "upper_mark_eV": -6.2}, "As 4p": {"electrons_per_atom": 4.0, "centre_eV": -3.67, "lower_mark_eV": -6.1, "upper_mark_eV": -0.6}, "N 2p": {"electrons_per_atom": 4.2, "centre_eV": -2.67, "lower_mark_eV": -4.9, "upper_mark_eV": -0.6}}, "states_at_the_fermi_level_per_eV_per_atom": 0.31, "mean_states_per_eV_per_atom_in_ranges_from_the_fermi_level": {"−1.5 to 0 eV": 0.68, "−0.3 to 0 eV": 0.44, "0 to 0.3 eV": 0.28, "0 to 1.5 eV": 0.15}, "shares_at_the_fermi_level_percent": {"As 4p": 36, "Cu 3d": 30, "N 2p": 17, "La 5d": 5, "La 4f": 5, "As 4s": 2, "the rest": 6}, "states_at_the_fermi_level_per_eV_per_atom_of_its_element": {"La 5d": 0.079, "La 4f": 0.075, "Cu 3d": 0.23, "As 4s": 0.025, "As 4p": 0.56, "N 2p": 0.26}}, "ground_state": {"method": "r²SCAN", "program": "our DFT code", "energy_above_hull_meV_per_atom": 25, "magnetic_order": "none"}, "notes_on_the_results": {"notes": ["Within 1.5 eV of the Fermi level the density of states, per eV and atom and averaged over about 0.1 eV, is highest (0.94) at −1.20 eV. Within 1.5 eV of the Fermi level it is lowest (0.057) at +1.10 eV."]}, "run_times": {"this_property": ["Our DFT code, r²SCAN single point with density of states (10 atoms, 500 k-points, 3,240-point k-mesh for the density of states): 30 s on 16 vCPUs (AMD EPYC)."]}}